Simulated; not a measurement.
{"formula": "Ca5Ga6O14", "space_group": "Cmc2_1", "property": "spin–orbit splittings at the band edges", "method": {"name": "r²SCAN with spin–orbit coupling", "program": "dft", "known_error": "In our tests on 11 semiconductors with no atom heavier than tellurium, r²SCAN's split-off energies were typically 5% under the measured ones (in Carrier and Wei, arXiv:cond-mat/0403409), while its gaps are usually too narrow, and its spin splittings have had only one test against measurement (Sakano et al., arXiv:1205.3005)."}, "notes": ["The bands, and so the gap, were made self-consistent with spin–orbit coupling, with no atom moved.", "The remaining notes are on the crystal's structure and ground state.", "The gap in r²SCAN is typically 20 to 30% too narrow, by our tests."], "values": {"r²SCAN_gap_without_the_coupling_eV": 3.83, "r²SCAN_gap_with_the_coupling_eV": 3.83, "valence_top_at": "Γ", "conduction_bottom_at": "Γ", "valence_spin_splitting_meV": 0, "valence_spin_splitting_coefficient_α_eV_Å": "under 0.05", "conduction_spin_splitting_meV": 0, "conduction_spin_splitting_coefficient_α_eV_Å": "under 0.05"}, "structure": {"cell": {"a": 11.491, "b": 11.268, "c": 10.472}, "sites": [["Ca", "4a", 0, 0.0269, 0], ["Ca", "8b", 0.1427, 0.3161, 0.0453], ["Ca", "8b", 0.1586, 0.3998, 0.4974], ["Ga", "4a", 0, 0.1996, 0.3049], ["Ga", "4a", 0, 0.4997, 0.2799], ["Ga", "8b", 0.1437, 0.1453, 0.7371], ["Ga", "8b", 0.244, 0.097, 0.2688], ["O", "4a", 0, 0.1129, 0.6724], ["O", "4a", 0, 0.2005, 0.1314], ["O", "4a", 0, 0.3534, 0.3672], ["O", "4a", 0, 0.4883, 0.1082], ["O", "8b", 0.1253, 0.1245, 0.3795], ["O", "8b", 0.1263, 0.4342, 0.8665], ["O", "8b", 0.1608, 0.1494, 0.9097], ["O", "8b", 0.2138, 0.2781, 0.6626], ["O", "8b", 0.2345, 0.028, 0.654]], "relaxed_in": "r²SCAN", "starting_structure": "a calculated one from the Materials Project"}, "ground_state": {"method": "r²SCAN", "program": "dft", "energy_above_hull_meV_per_atom": 2, "magnetic_order": "none"}, "notes_on_the_results": {"notes": ["Without the coupling, neither edge is a threefold level that lies clear of the other bands, so no split-off energy is given.", "Spins at the valence edge: the band's two branches lie within 1 meV of each other. Near Γ they have no splitting that is linear in k, or one with a coefficient under 0.05 eV Å.", "Spins at the conduction edge: the band's two branches lie within 1 meV of each other. Near Γ they have no splitting that is linear in k, or one with a coefficient under 0.05 eV Å."]}, "run_times": {"this_property": ["r²SCAN+SOC single point with band energies (50 atoms, 16 k-points, with a search for the band edges): 62 min on 16 vCPUs (AMD EPYC)."]}}